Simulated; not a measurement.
{"formula": "SnSbP", "space_group": "Cm", "property": "Bader charges", "method": {"name": "r²SCAN+rVV10, with Bader's analysis of the density", "program": "our DFT code", "known_error": "In our tests on over 100 crystals, our DFT code's and VASP's mean charges of an element differed by 0.01 e in the median, and by about 0.3 e at most, in perchlorates, where our DFT code's match a calculation with all the electrons."}, "notes": ["Sites are numbered by element in the order of the structure's list, and are given only where an element's atoms differ by 0.05 e or more.", "A Bader charge is not an oxidation state: in a salt it's usually smaller, and in an alloy it also counts how the atoms share the space.", "Our own script averages the atoms' charges, and gives any maximum of the density on a bond between two like atoms of a non-metal or metalloid to those atoms.", "Electrons between the atoms, as in an electride, count as an atom's unless the density has a maximum there.", "The values leave out spin–orbit coupling."], "values": {"mean_charges_e": {"Sn": 0.46, "Sb": 0.06, "P": -0.51}, "charges_of_unlike_sites_e": {"Sn1": 0.37, "Sn2": 0.54, "Sb1": 0.17, "Sb2": -0.05, "P1": -0.55, "P2": -0.48}, "mean_basin_volumes_Å3": {"Sn": 26.5, "Sb": 30.4, "P": 23.6}}, "structure": {"cell": {"a": 14.104, "b": 4.371, "c": 5.285, "beta": 99}, "sites": [["Sn", "2a", 0, 0, 0], ["Sn", "2a", 0.2, 0, 0.7303], ["Sb", "2a", 0.3949, 0, 0.5957], ["Sb", "2a", 0.6002, 0, 0.3069], ["P", "2a", 0.7357, 0, 0.0364], ["P", "2a", 0.8671, 0, 0.3044]], "relaxed_in": "r²SCAN+rVV10", "starting_structure": "a calculated one from the Alexandria database"}, "ground_state": {"method": "r²SCAN+rVV10", "program": "our DFT code", "energy_above_hull_meV_per_atom": 98, "magnetic_order": "none"}, "run_times": {"this_property": ["Our DFT code, r²SCAN+rVV10 single point with Bader charges (6 atoms, 576 k-points): 18 s on 16 vCPUs (AMD EPYC)."]}}